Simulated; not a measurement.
{"formula": "SrCaZnP2", "space_group": "Cmc2_1", "property": "electronic permittivity and Born charges", "method": {"name": "HSE06 perturbation theory, with the ions held, on the structure from r²SCAN", "program": "dft", "known_error": "In our tests of HSE06 on 19 crystals without moments, the electronic permittivity was typically 2% from the measured one, and at worst 35% too low."}, "notes": ["The indices and the reflectance, at normal incidence, hold well below the gap and above the vibrations, and the polarisability is by Clausius and Mossotti's relation. A single permittivity is a mean over directions, and the single index and the reflectance follow from the mean electronic permittivity. The principal indices are listed lowest first, and the birefringence is their spread.", "Tensors have x along a and y in the plane of a and b, and a Born tensor is that of the atom at its site's listed position, with a row for each direction of the field. An element's sites are numbered in the structure's order.", "The structure's stability wasn't tested in HSE06."], "caution": "Some of these results are doubtful; see the notes after them.", "structure": {"cell": {"a": 4.075, "b": 16.369, "c": 7.348}, "sites": [["Sr", "4a", 0, 0.0315, 0], ["Ca", "4a", 0, 0.2065, 0.33], ["Zn", "4a", 0, 0.3789, 0.1061], ["P", "4a", 0, 0.171, 0.7285], ["P", "4a", 0, 0.4235, 0.7988]], "relaxed_in": "r²SCAN", "starting_structure": "a calculated one, made by putting other elements into a structure from the Materials Project or the Crystallography Open Database and relaxing it with the learned potential PET-OMat"}, "values": {"electronic_permittivity": 7.66, "refractive_index": 2.77, "principal_refractive_indices": [2.719, 2.739, 2.842], "birefringence": 0.124, "reflectance_below_the_gap": 0.22, "electronic_polarisability_Å3_per_formula_unit": 20.2, "electronic_permittivity_tensor": [[8.08, 0, 0], [0, 7.39, 0], [0, 0, 7.5]], "born_charges_e": [{"site": "Sr", "mean": 2.18, "tensor": [[2.16, 0, 0], [0, 1.9, 0.2], [0, 0.07, 2.47]]}, {"site": "Ca", "mean": 2.34, "tensor": [[2.34, 0, 0], [0, 2.87, -0.55], [0, -0.78, 1.82]]}, {"site": "Zn", "mean": 1.64, "tensor": [[2.27, 0, 0], [0, 0.93, -0.37], [0, -0.1, 1.72]]}, {"site": "P1", "mean": -3.02, "tensor": [[-3.65, 0, 0], [0, -2.82, -0.37], [0, -0.13, -2.59]]}, {"site": "P2", "mean": -3.14, "tensor": [[-3.12, 0, 0], [0, -2.89, 0.66], [0, 0.2, -3.42]]}]}, "ground_state": {"method": "r²SCAN", "program": "dft", "energy_above_hull_meV_per_atom": 62, "magnetic_order": "none"}, "notes_on_the_results": {"notes": ["Those differ slightly, which adds to the error of any difference between the runs, and can by itself fail a check.", "The field's k-mesh was a little too coarse. So HSE06's response is corrected by two thirds of the change that r²SCAN shows from that mesh to a converged one, since HSE06's electronic permittivity changed by about that share in our tests. Uncorrected, the mean electronic permittivity is 7.45.", "Where the gap without exact exchange is narrow or closed, as it is here, HSE06's electronic permittivity can be far off.", "The remaining notes are on the crystal's structure and ground state.", "The crystal lies 62 meV per atom above another structure of this formula, one from OQMD in space group Cmc2_1 too but with its atoms arranged differently.", "At its size, the gap in r²SCAN is typically 20 to 40% too narrow, by our tests, and can be under half the real one."]}, "run_times": {"this_property": ["HSE06 single point (10 atoms, 40 k-points): 35 s on 16 vCPUs (Intel Xeon).", "HSE06 DFPT permittivity and Born charges with their ground state (10 atoms, 40 k-points): 12 min on 32 vCPUs (Intel Xeon).", "r²SCAN DFPT permittivity and Born charges with their ground state (10 atoms, 40 k-points): 74 s on 16 vCPUs (Intel Xeon).", "r²SCAN DFPT permittivity and Born charges with their ground state (10 atoms, 120 k-points, 630-point k-mesh for the density and further k-points of its own for the field's response): 76 s on 16 vCPUs (AMD EPYC).", "Together these used 7.3 vCPU-hours."]}}